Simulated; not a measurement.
{"reaction": "[Zn(H₂O)₆]²⁺ + C₃H₃NS ⇌ [Zn(C₃H₃NS)(H₂O)₅]²⁺ + H₂O", "what": "Binding of C₃H₃NS, to give Zn(II) with 1 × thiazole, at a net charge of +2", "ligand": {"name": "thiazole", "as_a_neutral_molecule": "C₃H₃NS", "SMILES_without_its_movable_protons,_and_with_its_donors_numbered": "c1c[n:1]cs1"}, "about": "An equilibrium in water at 25 °C and infinite dilution, of the sort that decides what wet etches, cleans and polishes dissolve and keep in solution. A complex here has one central atom, and is given in its lowest form found, with whatever number of bound waters that has. Ions and ligands are crossed to fill series, so many of these species would really precipitate, polymerise or react further, or form too slowly to be seen, and none of that is considered.", "series": ["Binding of C₃H₃NS, to give M(II) with 1 × thiazole, at a net charge of +2", "Binding of L, with a charge of 0, to give Zn(II) with 1 × L, at a net charge of +2", "Binding of C₃H₃NS, to give Zn(II) with n × thiazole, at a net charge of +2"], "method": {"solvent": "There are two models of the water, both inside a continuum. The fuller one gives each solute 12 explicit outer waters, beyond any that are bound to its centre. The other has no outer waters. The continuum has no hydrogen bonds, and hydrates small or highly charged ions too weakly, so without outer waters a reaction that neutralises charge is often too favourable by many powers of ten.", "structures": "The learned potential OrbMol-v2, with a cheap continuum and corrections from DFT, searched the number of bound waters, the donors, the protons' places, the shape and the conformation. The lowest forms were then relaxed in B3LYP-D4 by PySCF, in C-PCM water with SMD's radii, with def2-SVP on H to F, def2-TZVP on heavier atoms (less the main groups' f functions), and diffuse functions on N, chalcogens and halogens. They were ranked by their free energy in ωB97M-V, the main method, less 8 kJ/mol for each bound water, which is our estimate of its gain from outer waters. The lowest was given outer waters, as were any close second and any likely form with one or two more bound waters, which may last only among outer ones. The lowest of those was then taken, by that method and the potential's vibrations, or by DFT's own where those were in doubt. It's used in every method. The model with no outer waters uses the form from which that cluster was begun, which needn't be its own lowest. Except under its clusters, a species is described below as it is with no outer waters.", "outer_waters": "The learned potential searched about 250 arrangements of the outer waters on that form, and B3LYP-D4 relaxed the whole of the likeliest cluster in which the solute keeps its protons and ligands. Its vibrations are from one-sided differences of DFT's forces, less the potential's estimate of their anharmonic error. A solute X has the chemical potential of X(H₂O)₁₂, less that of (H₂O)₁₂ at a twelfth of the liquid's concentration. One minimum so stands for the liquid's many arrangements. Bound waters may come off as it relaxes, which leaves more than 12 outer ones, and those further ones are subtracted at water's own chemical potential. The solute's conformation isn't searched again among the waters, so it may keep an inner hydrogen bond that they would really open. A free ligand, or an ion with only water's ligands, usually has the mean of two or three independent searches. Any CCSD(T) value with outer waters is ωB97M-V's, plus what CCSD(T) changes in the reaction without them, in which each proton is for this counted as H₃O⁺ less H₂O. There is none if a species has another form among the waters.", "free_energies": "All methods share the terms for nuclear motion: a rigid rotor with B3LYP-D4's unscaled harmonic vibrations, from differences of its forces, with Grimme's free-rotor entropy for modes under about 100 cm⁻¹. Small imaginary wavenumbers, which waters' nearly free turns often give, count as real. The terms include the spin's multiplicity and the symmetry number, which for a complex and its clusters is that of its donors on the nearest ideal polyhedron, halved if it's chiral and its ligand isn't. A linear complex has the whole molecule's, if that is larger. Other forms, conformers and orbital degeneracy aren't counted. Solutes are at 1 mol/L, and water is the pure liquid.", "energies": "Final energies are single points by PySCF, in the def2-TZVPD basis with density fitting, in SMD's continuum of water at 25 °C, with SMD18's radii for Br and I and at least 2 Å for each metal. Elements past Kr have def2's scalar-relativistic core potentials, and there is no other relativity, no spin–orbit coupling and no counterpoise correction. The second continuum is C-PCM, with 1.2 times the van der Waals radii (1.32 Å for H, and at least 2.4 Å for metals) and no surface tensions. The values in a vacuum are on the same structures. There most ions with two or more negative charges don't bind their last electrons, which only the basis holds in. CCSD(T) is a composite estimate of its basis limit in a vacuum, with ωB97M-V's solvation energy added: Hartree–Fock in quadruple zeta, MP2's correlation extrapolated from triple and quadruple zeta (both by PySCF), and Psi4's DLPNO-CCSD(T) less its local MP2 in triple zeta, with its normal cut-offs, but for a tight one on pairs and looser ones on triples. The bases are jun-cc-pV(n+d)Z for H, B to F and Al to Cl, cc-pwCVnZ for the d block, and aug-cc-pwCVnZ less its highest diffuse shell for the heavier p block, with core potentials from Cu on. The d block's outer cores and the heavier p block's d shells are correlated, and other cores are frozen. On 14 small reactions of ours, the local approximation was 0.014 eV (0.6% of their mean size) from canonical CCSD(T) on average, and at most 0.04 eV (3%), and bound every complex a little too weakly.", "water": "With outer waters, a water molecule's chemical potential is the step from (H₂O)₁₂ to (H₂O)₁₃, by the means of about 16 searches of each. Without them, it's that of one molecule in the continuum, at 55.34 mol/L.", "properties": "Charges, spins and Wiberg's bond orders are of ωB97M-V's orbitals in SMD, in intrinsic atomic orbitals that are built on the free atoms' Hartree–Fock orbitals. The frontier levels are that calculation's too, where the lowest empty one is often a diffuse state, and the dipole is about the centre of mass.", "tests": "Of 464 species that were searched again with twice the starts, 13 came out over 14 kJ/mol lower with outer waters, which is 2.5 powers of ten in a constant, and 13 as much higher. The largest fall was 25 kJ/mol. Of 925 searches of outer waters on ions that had several, 1 ended over 25 kJ/mol above their middle one, or the lower of two. Such a stray is left out, but wouldn't be noticed in a complex with a ligand, which nearly always has only one. In 189 reactions with no outer waters, ωB97M-V/def2-QZVPPD was 2.9 kJ/mol from the main method on average (4.2% of their free energies' mean size). In 189 reactions with no outer waters, ωB97M-V by Psi4 was 0.9 kJ/mol from the main method on average (1.3% of their free energies' mean size).", "runs": "The runs below include those on rival forms, whose warnings needn't apply to the forms that are used."}, "results": [{"model": "with 12 outer waters", "equation": "[Zn(H₂O)₆]²⁺ + C₃H₃NS ⇌ [Zn(C₃H₃NS)(H₂O)₅]²⁺ + H₂O", "known_error": "Against 553 binding constants that were measured, or follow from measured constants, ωB97M-V's values with 12 outer waters were 2.5 powers of ten off on average (50% of their mean size), with a mean error of +1.8. The other methods' average misses were: PBE0-D3(BJ) 3.3, r²SCAN-D4 2.9, CCSD(T) 2.5 (on 131). Between like-charged cases that differ only in the ion or the ligand, the 2741 changes were off by 67% of their measured mean size, and 92% of the 1754 of a power of ten or more had the right sign. Within one oxidation state, the 2708 changes were off by 67% of their measured mean size, and 92% of the 1736 of a power of ten or more had the right sign. The check of ωB97M-V, whose marks were 2 powers of ten, 50% and 85%, was missed. For the 270 with a ligand that we class, like this one, as binding by one donor, the mean error was +0.3, with a standard deviation of 1.9. For the 78 with this case's charges, the mean error was +2.4, with a standard deviation of 1.8. For the 45 with this ion, the mean error was +2.7, with a standard deviation of 2.1. Too few have this ligand to give an error for those.", "scatter": "Independent searches of one solute's outer waters scatter by about 6 kJ/mol, which here is a standard deviation of about 1.3 in the value.", "log₁₀ K of binding": {"ωB97M-V": 4.0, "PBE0-D3(BJ)": 3.8, "r²SCAN-D4": 3.1, "CCSD(T)": 3.8}, "agreement": "The 4 methods agree in sign, and span 0.9, or 22% of ωB97M-V's value. They share the structures and the model of the water, whose errors aren't in that spread."}, {"model": "with no outer waters", "equation": "[Zn(H₂O)₆]²⁺ + C₃H₃NS ⇌ [Zn(C₃H₃NS)(H₂O)₅]²⁺ + H₂O", "known_error": "Against 553 binding constants that were measured, or follow from measured constants, ωB97M-V's values with no outer waters were 9.3 powers of ten off on average (185% of their mean size), with a mean error of +9.3. The other methods' average misses were: PBE0-D3(BJ) 10.0, r²SCAN-D4 10.1, LC-ωPBE-D3(BJ) 10.4, CCSD(T) 9.1 (on 188). Between like-charged cases that differ only in the ion or the ligand, the 2741 changes were off by 121% of their measured mean size, and 93% of the 1754 of a power of ten or more had the right sign. Within one oxidation state, the 2708 changes were off by 120% of their measured mean size, and 93% of the 1736 of a power of ten or more had the right sign. The check of ωB97M-V, whose marks were 2 powers of ten, 50% and 85%, was missed. For the 270 with a ligand that we class, like this one, as binding by one donor, the mean error was +6.9, with a standard deviation of 5.1. For the 78 with this case's charges, the mean error was +4.3, with a standard deviation of 3.5. For the 45 with this ion, the mean error was +8.0, with a standard deviation of 5.3. Too few have this ligand to give an error for those.", "log₁₀ K of binding": {"ωB97M-V": 0.9, "PBE0-D3(BJ)": 1.2, "r²SCAN-D4": 0.5, "LC-ωPBE-D3(BJ)": 2.1, "CCSD(T)": 0.8}, "agreement": "The 5 methods agree in sign, and span 1.6. They share the structures and the model of the water, whose errors aren't in that spread.", "in_another_continuum": {"ωB97M-V in C-PCM": 1.4}}], "free_energy's_parts_kJ_per_mol": {"ωB97M-V energy in a vacuum": -88.0, "ωB97M-V SMD solvation": 64.3, "B3LYP-D4 nuclear motion, with spin and symmetry": 18.4, "total with no outer waters": -5.3, "ωB97M-V change to the model with outer waters": -17.5, "total with 12 outer waters": -22.8}, "species": [{"species": "[Zn(H₂O)₆]²⁺", "spin": "singlet", "coordination_number": 6, "shape": "octahedral", "bonds_to_the_centre": [{"donor": "H₂O", "B3LYP-D4_lengths_Å": [2.12, 2.12, 2.121, 2.125, 2.128, 2.128], "ωB97M-V_bond_orders": [0.11, 0.11, 0.11, 0.11, 0.11, 0.11]}], "ωB97M-V_charges_e": {"Zn": 1.58, "H₂O, on average": 0.07}, "most_positive_proton": {"on": "O", "ωB97M-V_charge_e": 0.436, "B3LYP-D4_bond_length_Å": 0.971}, "ωB97M-V_levels_eV": {"highest filled": -12.048, "lowest empty": 0.319}, "ωB97M-V_dipole_D": 6.14, "ωB97M-V_SMD_solvation_energy_kJ_per_mol": -912.2, "CCSD_T1_diagnostic": 0.0096, "B3LYP-D4_zero_point_energy_kJ_per_mol": 382.4, "B3LYP-D4_symmetric_stretch_of_the_bonds_to_the_centre_cm⁻¹": 347, "symmetry_number": 24, "searched": {"relaxations by the learned potential": 264, "constitutions ranked by DFT": 9, "forms that DFT began to relax": 6}, "other_forms": [{"form": "[Zn(H₂O)₅]²⁺", "spin": "singlet", "shape": "trigonal bipyramidal", "donors": {"H₂O": 5}, "free_energy_above_it_with_no_outer_waters_kJ_per_mol": {"ωB97M-V": 15.4, "PBE0-D3(BJ)": 12.4, "r²SCAN-D4": 18.5, "LC-ωPBE-D3(BJ)": 10.0}}], "its_clusters_with_outer_waters": [{"hydrogen_bonds_given_to_the_outer_waters": 12, "hydrogen_bonds_taken_from_them": 5, "ωB97M-V_charge_on_them_e": 0.56, "B3LYP-D4_bonds_to_the_centre_Å": {"H₂O": [2.102, 2.126, 2.15, 2.161, 2.169, 2.171]}, "ωB97M-V_chemical_potential_less_that_with_no_outer_waters_kJ_per_mol": -14.2}, {"hydrogen_bonds_given_to_the_outer_waters": 12, "hydrogen_bonds_taken_from_them": 5, "ωB97M-V_charge_on_them_e": 0.54, "B3LYP-D4_bonds_to_the_centre_Å": {"H₂O": [2.125, 2.137, 2.139, 2.141, 2.162, 2.184]}, "ωB97M-V_chemical_potential_less_that_with_no_outer_waters_kJ_per_mol": -15.3}, {"hydrogen_bonds_given_to_the_outer_waters": 11, "hydrogen_bonds_taken_from_them": 4, "ωB97M-V_charge_on_them_e": 0.56, "B3LYP-D4_bonds_to_the_centre_Å": {"H₂O": [2.119, 2.123, 2.126, 2.138, 2.162, 2.198]}, "ωB97M-V_chemical_potential_less_that_with_no_outer_waters_kJ_per_mol": -17.9}]}, {"species": "C₃H₃NS", "spin": "singlet", "ωB97M-V_most_negative_donor's_charge_e": -0.42, "ωB97M-V_levels_eV": {"highest filled": -9.382, "lowest empty": 1.013}, "ωB97M-V_dipole_D": 2.37, "ωB97M-V_SMD_solvation_energy_kJ_per_mol": -18.1, "CCSD_T1_diagnostic": 0.0145, "B3LYP-D4_zero_point_energy_kJ_per_mol": 144.3, "symmetry_number": 1, "searched": {"relaxations by the learned potential": 88, "constitutions ranked by DFT": 1, "forms that DFT began to relax": 1}, "its_clusters_with_outer_waters": [{"hydrogen_bonds_given_to_the_outer_waters": 0, "hydrogen_bonds_taken_from_them": 2, "ωB97M-V_charge_on_them_e": -0.11, "ωB97M-V_chemical_potential_less_that_with_no_outer_waters_kJ_per_mol": 28.2}, {"hydrogen_bonds_given_to_the_outer_waters": 0, "hydrogen_bonds_taken_from_them": 1, "ωB97M-V_charge_on_them_e": -0.1, "ωB97M-V_chemical_potential_less_that_with_no_outer_waters_kJ_per_mol": 24.1}, {"hydrogen_bonds_given_to_the_outer_waters": 0, "hydrogen_bonds_taken_from_them": 1, "ωB97M-V_charge_on_them_e": -0.09, "ωB97M-V_chemical_potential_less_that_with_no_outer_waters_kJ_per_mol": 25.8}]}, {"species": "[Zn(C₃H₃NS)(H₂O)₅]²⁺", "spin": "singlet", "coordination_number": 6, "shape": "octahedral", "opposite_each_other": ["H₂O and H₂O", "H₂O and H₂O", "H₂O and ring N of C₃H₃NS"], "bonds_to_the_centre": [{"donor": "ring N of C₃H₃NS", "B3LYP-D4_lengths_Å": [2.087], "ωB97M-V_bond_orders": [0.16]}, {"donor": "H₂O", "B3LYP-D4_lengths_Å": [2.149, 2.151, 2.151, 2.153, 2.153], "ωB97M-V_bond_orders": [0.1, 0.1, 0.1, 0.11, 0.1]}], "ωB97M-V_charges_e": {"Zn": 1.56, "C₃H₃NS": 0.1, "H₂O, on average": 0.07}, "most_positive_proton": {"on": "O", "ωB97M-V_charge_e": 0.434, "B3LYP-D4_bond_length_Å": 0.971}, "ωB97M-V_levels_eV": {"highest filled": -9.87, "lowest empty": 0.329}, "ωB97M-V_dipole_D": 12.66, "ωB97M-V_SMD_solvation_energy_kJ_per_mol": -835.2, "CCSD_T1_diagnostic": 0.0114, "B3LYP-D4_zero_point_energy_kJ_per_mol": 469.1, "symmetry_number": 4, "searched": {"relaxations by the learned potential": 132, "constitutions ranked by DFT": 4, "forms that DFT began to relax": 6}, "other_forms": [{"form": "[Zn(C₃H₃NS)(H₂O)₄]²⁺", "spin": "singlet", "shape": "trigonal bipyramidal", "donors": {"ring N of C₃H₃NS": 1, "H₂O": 4}, "free_energy_above_it_with_no_outer_waters_kJ_per_mol": {"ωB97M-V": 11.4, "PBE0-D3(BJ)": 8.0, "r²SCAN-D4": 13.8, "LC-ωPBE-D3(BJ)": 5.1}}], "B3LYP-D4_harmonic_wavenumbers_cm⁻¹": "7 33 41 60 70 74 88 95 112 116 123 138 142 147 151 173 174 186 227 258 292 298 327 387 404 409 415 418 475 543 547 562 581 602 631 644 738 795 822 883 919 928 1076 1136 1258 1362 1441 1555 1573 1579 1580 1591 1597 3244 3248 3266 3748 3749 3750 3751 3752 3824 3825 3826 3826 3826", "B3LYP-D4_atoms_Å": "Zn 0.000 0.000 0.000; C 4.091 -1.295 0.342; C 3.043 -0.427 0.222; N 1.805 -1.032 0.186; C 1.894 -2.342 0.275; S 3.499 -2.909 0.407; H 5.156 -1.074 0.394; H 3.116 0.658 0.158; H 1.036 -3.015 0.267; O -1.879 1.033 -0.192; O 0.803 1.402 -1.420; O -0.663 -1.202 -1.654; O 0.475 1.340 1.618; O -1.007 -1.320 1.368; H 0.533 1.224 -2.337; H -0.423 -2.142 -1.622; H -1.961 -1.419 1.214; H -1.800 1.946 -0.515; H 1.406 1.601 1.706; H -1.624 -1.186 -1.792; H 0.565 2.329 -1.259; H -0.024 2.172 1.603; H -2.400 1.094 0.626; H -0.925 -1.053 2.298", "its_clusters_with_outer_waters": [{"hydrogen_bonds_given_to_the_outer_waters": 10, "hydrogen_bonds_taken_from_them": 4, "ωB97M-V_charge_on_them_e": 0.48, "B3LYP-D4_bonds_to_the_centre_Å": {"ring N of C₃H₃NS": [2.116], "H₂O": [2.125, 2.15, 2.171, 2.177, 2.182]}, "ωB97M-V_chemical_potential_less_that_with_no_outer_waters_kJ_per_mol": -16.3}], "the_first_cluster's_B3LYP-D4_atoms_Å": "Zn 0.000 0.000 0.000; C 4.122 -0.247 -1.327; C 2.785 0.030 -1.395; N 2.088 -0.245 -0.240; C 2.868 -0.726 0.702; S 4.504 -0.869 0.231; H 4.883 -0.120 -2.095; H 2.261 0.435 -2.258; H 2.520 -1.013 1.694; O -2.152 0.244 0.157; O 0.081 1.920 -1.033; O -0.296 -0.991 -1.915; O 0.253 1.016 1.878; O -0.151 -1.864 1.009; H 0.062 1.775 -2.013; H 0.220 -1.839 -1.947; H -0.720 -2.560 0.604; H -2.385 1.176 -0.057; H 1.115 1.502 1.986; H -1.241 -1.272 -1.985; H -0.721 2.450 -0.813; H -0.456 1.665 2.097; H -2.491 0.104 1.077; H -0.404 -1.773 1.955; O -1.921 2.595 2.530; H -2.457 1.800 2.759; H -1.924 3.166 3.313; O 0.138 1.099 -3.625; H -0.027 0.228 -3.192; H -0.651 1.274 -4.160; O -2.903 -1.711 -1.622; H -3.673 -1.586 -2.226; H -2.905 -0.971 -0.975; O 2.405 3.284 -0.439; H 1.558 2.841 -0.687; H 2.231 4.234 -0.524; O -1.559 -3.730 -0.415; H -2.197 -3.132 -0.877; H -2.077 -4.456 -0.039; O 0.855 -3.439 -1.756; H 0.037 -3.764 -1.318; H 0.920 -3.943 -2.581; O -2.971 0.078 2.749; H -2.239 -0.414 3.201; H -3.805 -0.307 3.058; O 2.535 2.415 2.130; H 3.318 1.852 2.231; H 2.588 2.774 1.207; O 0.412 -1.835 5.949; H 1.162 -2.441 5.835; H 0.760 -1.122 6.508; O -2.259 2.986 -0.130; H -2.903 3.633 -0.451; H -2.222 3.074 0.853; O -5.014 -1.473 -3.370; H -5.877 -1.363 -2.940; H -4.943 -0.713 -3.969; O -0.642 -1.003 3.546; H -0.139 -0.236 3.195; H -0.232 -1.264 4.404"}], "run_times": ["a search by a learned potential (OrbMol-v2, with a cheap continuum), with single points by B3LYP-D4 in C-PCM water in PySCF, 3 runs (3 to 22 atoms): 18 to 226 s each on 8 vCPUs (AMD EPYC, Intel Xeon).", "relaxation of the likeliest forms by B3LYP-D4 in C-PCM water, in PySCF, 2 runs (19 to 24 atoms): 412 to 795 s each on 8 vCPUs (AMD EPYC).", "a search by a learned potential (OrbMol-v2, with a cheap continuum), with single points and forces by B3LYP-D4 in C-PCM water in PySCF, 2 runs (19 to 24 atoms): 164 to 336 s each on 8 vCPUs (AMD EPYC).", "relaxation of the likeliest forms by B3LYP-D4 in C-PCM water, in PySCF, 2 runs (3 to 8 atoms): 17 to 32 s each on 4 vCPUs (AMD EPYC).", "vibrations by B3LYP-D4 in C-PCM water, in PySCF, 2 runs (3 to 8 atoms): 5 to 63 s each on 4 vCPUs (AMD EPYC).", "def2-TZVPD single points in PySCF, in four functionals in SMD water, and in ωB97M-V also in C-PCM and a vacuum, 9 runs (3 to 24 atoms): 11 to 1,017 s each on 4 vCPUs (AMD EPYC, Intel Xeon).", "vibrations by B3LYP-D4 in C-PCM water, in PySCF, 4 runs (16 to 24 atoms): 155 to 726 s each on 16 vCPUs (AMD EPYC, Intel Xeon).", "a search of outer waters by a learned potential (OrbMol-v2, with a cheap continuum), 7 runs (44 to 60 atoms): 746 to 1,327 s each on 32 vCPUs (AMD EPYC).", "relaxation with outer waters by B3LYP-D4 in C-PCM water, in PySCF, 7 runs (44 to 60 atoms): 429 to 1,193 s each on 16 vCPUs (AMD EPYC, Intel Xeon).", "vibrations with outer waters by B3LYP-D4 in C-PCM water, in PySCF, 12 runs (44 to 60 atoms): 1,244 to 2,507 s each on 32 vCPUs (AMD EPYC, Intel Xeon).", "def2-TZVPD single points in PySCF, in three functionals in SMD water, 6 runs (44 to 55 atoms): 458 to 1,275 s each on 16 vCPUs (AMD EPYC, Intel Xeon).", "def2-TZVPD single points in PySCF, in three functionals in SMD water (60 atoms): 1,153 s on 32 vCPUs (AMD EPYC)."]}